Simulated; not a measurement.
{"material": "amorphous Si₈₈B₆Sr₆ oxide", "family": "silicate glasses and oxynitrides", "design": {"base": "Si", "second": "B", "second_percent": 6, "third": "Sr", "third_percent": 6, "fourth": null, "fourth_percent": 0, "nitrogen": 0}, "nominal_atomic_percent": {"B": 2.06, "O": 65.64, "Si": 30.24, "Sr": 2.06}, "method": "The learned potential PET-MAD-S 1.6 cooled 6 melts of about 99 atoms (starting temperature 4400 to 4500 K) at 120 K/ps, with its pressure corrected to DFT's, to 45% of their starting temperature, and then to 300 K in a few ps. r²SCAN+rVV10 then relaxed each glass's atoms and volume at 0 K. Springs kept the hot anions from pairing. So fast a quench leaves more disorder than a real glass has, and the composition may really crystallise or unmix. VASP then calculated the cells in r²SCAN+rVV10 at one k-point, without spin. A cell counts as relaxed if no force is over 0.15 eV/Å. A learned potential proposes how the ions follow a strain or a field, and directions in which it slides are pinned. That can leave one cell's modulus a fifth too high. The moduli are Voigt's averages, an upper bound. Neighbours are counted within 1.32 times the cation's usual distance to its three nearest anions, and their means are over the cations. The mean bond length averages each kind of bond's median. The formation energy is from the elements' crystals and molecules, whose runs had their own cutoff and k-meshes, with no correction. The electrons' responses are plain r²SCAN's. The spectrum is of independent electrons on a finer mesh, with the empty bands raised by HSE06's shift. Tauc's line is fitted where α is 30,000 to 200,000 per cm, and no gap is given where it ends well below the cells' lowest transitions. The index is at 633 nm, from ε∞ in a finite field, with that spectrum's dispersion.", "check_against_measurements": {"summary": "Against measurements on dense films and bulk glasses of oxides and oxynitrides, this method's mean error, and its root-mean-square error in a change, were: density 1% low and 5% (45 cases); Young's modulus 18% low and 21% (29 cases); index 1% high and 3% (34 cases); dielectric constant κ 3% low and 37% (76 cases); Tauc gap 13% low and 23% (31 cases, and 1 with no value). Over amorphous materials of all sorts, they were 1% high and 2% for 50 bond lengths, and 1% high and 13% for 53 coordination numbers. No formation energy or thermal conductivity was compared.", "properties": {"density": {"bar": "met", "least_change_taken_as_resolved": "12%"}, "Young's modulus": {"bar": "missed, with an error in a change of 21% (23% among films), against a bar of 11% and 64% for predicting no change", "least_change_taken_as_resolved": "26%"}, "refractive index": {"bar": "missed, with an error in a change of 4.1% among films, against a bar of 3.5% and 19% for predicting no change", "least_change_taken_as_resolved": "7%"}, "dielectric constant κ": {"bar": "missed, with an error in a change of 37% (45% among films), against a bar of 15% and 90% for predicting no change", "least_change_taken_as_resolved": "57%"}, "Tauc gap": {"bar": "missed, with an error in a change of 23%, against a bar of 9% and 39% for predicting no change", "least_change_taken_as_resolved": "26%"}, "mean bond length": {"bar": "missed, with an error in a change of 2.7% among films, against a bar of 2% and 22% for predicting no change", "least_change_taken_as_resolved": "4%"}, "mean coordination number": {"bar": "missed, with an error in a change of 13% (15% among films), against a bar of 10% and 69% for predicting no change", "least_change_taken_as_resolved": "17%"}}}, "density_g_per_cm3": {"mean": 2.362, "standard_error": 0.029, "cells": 6}, "youngs_modulus_gpa": {"mean": 64.875, "standard_error": 3.072, "cells": 6}, "refractive_index": {"mean": 1.483, "standard_error": 0.008, "cells": 4}, "static_dielectric_constant": {"mean": 4.407, "standard_error": 0.065, "cells": 4}, "tauc_gap_ev": {"mean": 7.261, "standard_error": 0.037, "cells": 4}, "mean_coordination": {"mean": 4.108, "standard_error": 0.037, "cells": 6}, "mean_bond_length_angstrom": {"mean": 1.711, "standard_error": 0.01, "cells": 6}, "formation_energy_ev_per_atom": {"mean": -2.963, "standard_error": 0.004, "cells": 6}, "reuss_lower_bound_on_youngs_modulus_gpa": 59.646, "neighbours": {"B": {"O": {"number": 3.083, "median_distance_angstrom": 1.372}}, "O": {"B": {"number": 0.095, "median_distance_angstrom": 1.372}, "Si": {"number": 1.854, "median_distance_angstrom": 1.623}, "Sr": {"number": 0.2, "median_distance_angstrom": 2.689}}, "Si": {"O": {"number": 4.017, "median_distance_angstrom": 1.623}}, "Sr": {"O": {"number": 6.5, "median_distance_angstrom": 2.689}}}, "spectrum": {"note": "Near and below the gap it includes the defect states that so fast a quench leaves.", "photon_energy_ev": [6.3, 6.8, 7.3, 7.8, 8.3, 8.8, 9.3, 9.8, 10.3], "epsilon_2": [0.011, 0.03, 0.048, 0.087, 0.187, 0.334, 0.572, 0.904, 1.21]}, "notes_on_the_results": {"remarks": ["HSE06's highest filled and lowest empty levels at Γ, which may be a defect's, lie 5.69, 5.79, 4.85, 5.70 eV apart in the cells. It puts the six levels on each side of the gap 1.09 eV further apart, on average, than r²SCAN does.", "Tauc's line is fitted to the cells' mean r²SCAN spectrum of independent electrons, raised by that much, where α is 30,000 to 200,000 cm⁻¹. α first reaches 10,000 cm⁻¹ at 7.15 eV and 100,000 cm⁻¹ at 9.00 eV.", "The cells' own indices are 1.492, 1.500, 1.463, 1.477, and those cells' mean density is 2.357 g/cm³."]}, "run_times": ["melt and quench on the learned potential PET-MAD-S 1.6 (with VASP's single points, to correct its pressure), 6 runs (99 atoms): 5,548 to 9,981 s each on 4 vCPUs (AMD EPYC).", "r²SCAN+rVV10 relaxation in VASP, 6 runs (99 atoms): 195 to 777 s each on 16 vCPUs (AMD EPYC).", "r²SCAN response to a field in VASP, 4 runs (99 atoms): 772 to 1,520 s each on 16 vCPUs (AMD EPYC, Intel Xeon).", "r²SCAN+rVV10 force constants in VASP, 4 runs (99 atoms): 392 to 786 s each on 16 vCPUs (AMD EPYC, Intel Xeon).", "r²SCAN+rVV10 elastic constants in VASP, 6 runs (99 atoms): 654 to 1,378 s each on 16 vCPUs (AMD EPYC, Intel Xeon).", "HSE06 levels in VASP, 4 runs (99 atoms): 118 to 239 s each on 16 vCPUs (AMD EPYC, Intel Xeon).", "r²SCAN optical spectrum in VASP, 4 runs (99 atoms): 479 to 695 s each on 16 vCPUs (AMD EPYC, Intel Xeon).", "r²SCAN response to a field in VASP (again, by damped steps, as the Born charges had missed their sum rule), 3 runs (99 atoms): 1,094 to 2,469 s each on 16 vCPUs (AMD EPYC, Intel Xeon)."]}